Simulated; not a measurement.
{"formula": "CsBeAs", "space_group": "C2/m", "property": "relaxed structure and formation energy", "method": {"name": "r²SCAN+rVV10", "program": "dft"}, "notes": ["A learned potential took the relaxation's first steps, and DFT finished it. No distortion of lower symmetry was looked for, except any that an order of spins or orbitals brings, so the crystal may be unstable against one.", "The hull is built from a list of measured and predicted phases of these elements, in the same method. Most of those were relaxed by a learned potential and then loosely by DFT, which in a few left the potential's cell as it was.", "The formation energy is relative to bcc Cs, hcp Be and grey As.", "The gap in r²SCAN+rVV10 is typically 20 to 30% too narrow, by our tests."], "structure": {"cell": {"a": 13.997, "b": 3.86, "c": 6.611, "beta": 106.71}, "sites": [["Cs", "4i", 0.0904, 0, 0.3098], ["Be", "4i", 0.2164, 0, 0.923], ["As", "4i", 0.3572, 0, 0.1917]], "relaxed_in": "r²SCAN+rVV10", "before_relaxation": {"source": "a calculated one from the Open Quantum Materials Database", "space_group": "C2/m", "cell": {"a": 14.202, "b": 3.895, "c": 6.758, "beta": 107.05}, "sites": [["Cs", "4i", 0.0919, 0, 0.3113], ["Be", "4i", 0.2164, 0, 0.926], ["As", "4i", 0.3569, 0, 0.1909]]}}, "values": {"formation_energy_eV_per_atom": -0.59, "energy_above_hull_meV_per_atom": 0, "cohesive_energy_eV_per_atom": 3.17, "band_gap_eV": 1.81, "gap_is_direct": false, "least_direct_gap_eV": 2.06, "density_g_per_cm3": 4.21, "volume_Å3_per_atom": 28.51, "magnetic_order": "none", "dimensions_of_bonding": 3, "is_polar": false, "nearest_neighbours_Å": {"Be–As": 2.22, "Cs–Be": 3.5}, "neighbours": {"Cs": "5 Be (1 at 3.50 and 4 at 3.93 to 4.12 Å), 7 As at 3.68 to 4.08 Å and 4 Cs (2 at 3.86, 1 at 4.05 and 1 at 4.15 Å)", "Be": "3 As (2 at 2.22 and 1 at 2.24 Å), 4 Be (2 at 2.26 and 2 at 3.86 Å) and 4 Cs (1 at 3.50, 1 at 3.93 and 2 at 3.97 Å)", "As": "3 Be (2 at 2.22 and 1 at 2.24 Å) and 7 Cs at 3.68 to 4.08 Å"}, "lowest_mixture_of_other_formulas": [{"formula": "CsBe4As3", "space_group": "P4/mmm", "share_of_atoms": 0.533, "formation_energy_eV_per_atom": -0.366, "structure_is_by_analogy": true}, {"formula": "Cs4BeAs2", "space_group": "R-3m", "share_of_atoms": 0.467, "formation_energy_eV_per_atom": -0.577, "structure_is_by_analogy": true}], "energy_above_that_mixture_meV_per_atom": -126}, "notes_on_the_results": {"notes": ["Through its 3 As, Be shares edges with 2 Be, and corners with 2 Be (Be–As–Be 121°). That count leaves out Cs.", "Another structure of this formula, one built by analogy with a form of NaBeAs, in space group P6_3/mmc, lies 103 meV per atom above the crystal.", "The relaxed crystal is itself among the listed phases, one from OQMD.", "No moments survive from a start with parallel spins.", "The band gap is indirect, from Γ to a point near k = (0.3, 0.5, 0.16). The least direct gap lies at a point near k = (0.56, 0, −0.21). Here k is in the reciprocal axes of the conventional cell."], "on_the_method": {"known_error": "On compounds with a large volume per atom in our tests, it missed measured formation enthalpies by 0.06 eV per atom and volumes by 1.7% on average. Its competing phases and elements may have used any of our builds. Put on one zero, their energies agreed within 0.13 meV per atom in nine of ten, but about one magnetic run in fifty ended in another state."}}, "run_times": {"relaxation_and_ground_state": ["The learned potential PET-MAD, first guess at the structure, which DFT may not use (6 atoms): 11 s on 4 vCPUs (AMD EPYC).", "r²SCAN+rVV10 single point, 2 runs (6 atoms): 9 s (60 k-points, spin-polarised) and 10 s (240 k-points) on 4 vCPUs (AMD EPYC).", "r²SCAN+rVV10 relaxation (6 atoms, 60 k-points, 5 steps): 9 s on 4 vCPUs (AMD EPYC).", "r²SCAN+rVV10 single point with band energies (6 atoms, 72 k-points, bands at 132 k-points): 5 s on 16 vCPUs (AMD EPYC).", "r²SCAN+rVV10 single point with band energies, 2 runs (6 atoms, 72 k-points): 6 s (bands at 15 k-points) and 7 s (bands at 38 k-points) on 4 vCPUs (AMD EPYC).", "Together these used 4.8 vCPU-minutes."]}}